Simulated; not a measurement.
{"formula": "BiCuO2", "space_group": "C2/m", "property": "orbital make-up of the electronic states", "method": {"name": "r²SCAN, with Löwdin's projections of the states", "program": "our DFT code", "known_error": "In our tests on 61 crystals, our DFT code and VASP agreed within 0.05 eV on a centre and 1 point on a share nine times in ten, but another choice of orbitals often changes a share by 10 to 60% of itself, and typically moves a centre by 0.1 eV, or by 0.3 for an early metal's d and 0.7 for a metal's p."}, "notes": ["Our DFT code projects the states on free atoms' orbitals, made orthogonal by Löwdin's method, and our own script averages over energy, so counts and shares are approximate.", "A shell's centre is the mean energy of the middle 80% of its filled states, over all its element's atoms, and its marks are the means around their 10% and 90% points. Its count includes its share of the bonds, so a formally empty shell has one too.", "What a shell has below the lowest energy that is counted, as in the 2s bands of N, O and F, is left out, so its count can be short.", "Energies are from the valence-band top, and states are counted down to −12 eV, or −17 for Bi 6s. A shell may have gaps between its marks, so its centre is a mean and needn't be a level. Weight in a distant band can pull a mark far out, and the centre too.", "The shares of the highest filled and the lowest empty state are means over any states that are degenerate with them. Those within 0.3 eV can differ, since a flatter band nearby can outweigh that state.", "The rest of the states lies in shells that aren't named, such as most elements' outer s, or in no orbital, as between the atoms. Most metals' empty p shells aren't projected on, so their neighbours' counts and shares take in part of that weight.", "These states are calculated without spin–orbit coupling, which would split Bi 6p.", "The remaining notes are on the crystal's structure and ground state.", "r²SCAN binds monovalent Cu in oxides too weakly against divalent Cu and the metal, by about 0.1 eV for each Cu atom in our test against measurement. So it makes Cu₂O unstable against CuO and Cu, though the real one is stable.", "r²SCAN puts Cu's and Ag's filled d levels too high, so such a compound's gap is typically 0.8 to 1.5 eV too narrow, and can close.", "With spin–orbit coupling a gap in r²SCAN is usually too narrow, so it needn't be nearer the real one than the gap without."], "caution": "The crystal's structure or ground state is in some doubt; see the notes after the results.", "values": {"filled_shells": {"Bi 6s": {"electrons_per_atom": 1.7, "centre_eV": -9.12, "lower_mark_eV": -10.7, "upper_mark_eV": -1.9}, "Bi 6p": {"electrons_per_atom": 1.4, "centre_eV": -4.37, "lower_mark_eV": -6.1, "upper_mark_eV": -1.0}, "Cu 3d": {"electrons_per_atom": 9.6, "centre_eV": -1.12, "lower_mark_eV": -3.2, "upper_mark_eV": -0.3}, "O 2p": {"electrons_per_atom": 5.1, "centre_eV": -3.77, "lower_mark_eV": -6.5, "upper_mark_eV": -1.1}}, "shares_within_0.3_eV_of_the_valence_band_top_percent": {"Cu 3d": 59, "O 2p": 30, "Bi 6p": 2, "Bi 6s": 2, "the rest": 6}, "shares_within_0.3_eV_of_the_conduction_band_bottom_percent": {"Bi 6p": 61, "O 2p": 7, "Bi 6s": 3, "Cu 3d": 3, "the rest": 26}, "shares_of_the_highest_filled_state_percent": {"Cu 3d": 46, "O 2p": 43, "Bi 6s": 5, "Bi 6p": 5, "the rest": 1}, "shares_of_the_lowest_empty_state_percent": {"Bi 6p": 64, "O 2p": 5, "Bi 6s": 3, "the rest": 27}}, "structure": {"cell": {"a": 11.408, "b": 3.594, "c": 6.799, "beta": 99.35}, "sites": [["Bi", "4i", 0.2442, 0, 0.7363], ["Cu", "2a", 0, 0, 0], ["Cu", "2d", 0, 0.5, 0.5], ["O", "4i", 0.1515, 0, 0.1294], ["O", "4i", 0.3415, 0, 0.4897]], "relaxed_in": "r²SCAN", "starting_structure": "a calculated one from the Alexandria database"}, "ground_state": {"method": "r²SCAN", "program": "our DFT code", "energy_above_hull_meV_per_atom": 100, "magnetic_order": "none"}, "notes_on_the_results": {"notes": ["The remaining notes are on the crystal's structure and ground state.", "Another structure of this formula, one from the Materials Project in space group P2_1/m, lies 51 meV per atom below the crystal."]}, "run_times": {"this_property": ["Our DFT code, r²SCAN single point with density of states (8 atoms, 256 k-points, 2,304-point k-mesh for the density of states): 16 s on 16 vCPUs (AMD EPYC)."]}}